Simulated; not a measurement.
{"case": "P in place of Si at the interface of NiSi₂(001) on Si(001)", "method": "The results below are calculated by density functional theory, and not measured. Each follows the name of its functional. The learned potential PET-MAD relaxed 226 starting structures. From its lowest and displacements of the best, r²SCAN in our DFT code (PAW, 500 eV, Gaussian smearing of 0.1 eV) relaxed 18 to 0.02 eV/Å on a shifted 3×3 k-mesh, and gave the listed sites' values on 6×6. The slab has a dipole correction. Its two ends are held, at the distance that PET-MAD's relaxation or else the clean cell gave, unless r²SCAN's stress across it was over 0.3 GPa and so reset that. HSE06, also in our DFT code, ran on the whole cell at r²SCAN's structures. Its value is its difference from r²SCAN on 4×4, added to r²SCAN's. Taking that on 3×3 instead moves the energies and shifts that are given by up to 0.06 eV. For 4 of HSE06's sites our DFT code warned that a state with a gap or unpaired electrons might lie lower, which wasn't pursued. Band edges are the bulk crystal's in the same functional, placed in the cell by the potential at its atoms. For the lower density, only each region's lowest site, and any undistorted rival of a distorted one, were relaxed again by r²SCAN in a wider cell, with spin where they had it and values on 3×3. The meshes leave a change of under about 0.03 eV between the densities unresolved. A site has spin only where a moment is given. Nothing has spin–orbit coupling.", "check_against_measurements": "This method failed its check against measurements: r²SCAN missed 14 segregation and partition energies at silicides and germanides by 0.46 eV (root mean square), against 0.28 eV for guessing zero, though nearly all of those rest on one study each and about half weren't at equilibrium. Its shifts at the lowest site missed 22 measured changes in the effective barrier, mostly at unknown densities of dopant, by 0.26 eV, against 0.29 eV for guessing no change, and had the right sign for only 11 of the 15 that were 0.1 eV or more. No measurement tested the segregation energy from the semiconductor's interior, which site is lowest, the barriers themselves, or any value in HSE06 or at the lower density.", "numerical_checks": "In 24 cases at contacts, r²SCAN single points in VASP came within 0.08 eV of our DFT code's for one segregation energy each and any shift, and a finer k-mesh moved those by up to 0.04 eV. A longer search found no lower site for that energy but for a form of Se in Si that only a dense sheet can take. A slab thinner by a fifth moved four dopants' energies at one contact by up to 0.07 eV from the semiconductor's interior and 0.13 eV from the metal's.", "limits": "This is one ordered interface at 0 K, with one dopant atom in each cell. It has no steps, dislocations, vacancies, clusters or second phases, which can dominate a real sample, and nothing tests whether so much of the dopant would dissolve.", "interface": "Calculated figures here are r²SCAN's, unless another method is named. NiSi₂ (fluorite type, space group Fm-3m, with a = 5.39 Å before straining) is laid with its (001) face on Si(001), and its [1 0 0] direction along the semiconductor's [1 0 0]. The semiconductor has r²SCAN's own lattice, and the contact is strained to fit it, by +1.1% both along that direction and across it. The Si ends in a plane of 4 Si, with 2 bonds between those atoms. The next plane has 4 Ni, and the one over it 8 Si. The bonds from the semiconductor to the contact, up to 1.2 times the sum of the covalent radii, are 12 Si–Ni of 2.35 to 2.36 Å and 4 Si–Si of 2.52 Å. Each Ni atom at the interface has seven Si neighbours. The slab has 30 Å of the semiconductor under 16 Å of the contact. The contact's far face is held on the strained crystal's sites, and is bare. Hydrogen closes every bond of the semiconductor's far face. The learned potential PET-MAD searched over where each crystal ends and how the two lie, with single atoms of Ni and Si added or removed, and r²SCAN relaxed 7 of its lowest structures. The lowest of those was taken. Short anneals with that potential then found no lower arrangement of the same atoms. The search may have missed a lower structure, and kept only abrupt ones, so any mixing or further reaction of the two crystals is left out. The structure wasn't compared with a measured one.", "definitions": "The segregation energy is that of the cell with P on the lowest site found at the interface, less that with it on the lowest found in one side's interior, both in place of Si. It is negative where the dopant prefers the interface, which reaches from about 3.8 Å under the boundary to 3.8 Å over it. The boundary is the height at which Si, below, meets NiSi₂. The energies in sites count from that lowest site at the interface. Every cell is neutral and has one dopant, so in an interior too the dopants form a sheet. Its carriers can pass to the other side, 1 to 2 nm away, so that reference isn't a bulk crystal's at a set Fermi level. The shift is the doped cell's barrier for electrons less the clean cell's, from the electrostatic potential at the deep atoms of each side, so that it includes any band bending in the first 1 to 2 nm. The barrier for holes changes by as much the other way. A barrier lies between the Fermi level and a band edge of bulk Si, and is negative where the Fermi level is in that band. P was also tried in place of Ni or as an interstitial, with DFT only where the potential put that near the lowest. Sites that replace different atoms are compared at the chemical potentials that the crystals Si and NiSi₂ set.", "warnings": ["Some of these results are doubtful; see the notes after them."], "dopant_density_in_1e14_per_cm2": 1.69, "segregation_energy_eV": {"from the interior of Si": {"r2SCAN": -0.3, "HSE06": -0.37}, "from the interior of NiSi₂": {"r2SCAN": -0.66, "HSE06": -0.62}}, "electron_barrier_shift_eV": {"r2SCAN": -0.26, "HSE06": -0.37}, "lowest_site_at_the_interface": {"relaxed_in": "r2SCAN", "place": "the third atomic layer of Si", "sort": "in place of Si", "height_over_the_boundary_A": -3.2, "neighbours": "4 Si at 2.33 to 2.36 Å", "replaces_atom": 86}, "partition_energy_eV": {"inside NiSi₂ less inside Si": {"r2SCAN": 0.36, "HSE06": 0.25}}, "barriers_eV": {"r2SCAN": {"clean": {"for electrons": 0.22, "for holes": 0.56}, "doped": {"for electrons": -0.04, "for holes": 0.82}}, "HSE06": {"clean": {"for electrons": 0.33, "for holes": 0.82}, "doped": {"for electrons": -0.04, "for holes": 1.19}}}, "at_a_lower_density_in_r2SCAN": {"dopant_density_in_1e14_per_cm2": 0.84, "segregation_energy_eV": {"from the interior of Si": -0.33, "from the interior of NiSi₂": -0.66}, "electron_barrier_shift_eV": -0.22, "neighbours_at_the_interface": "4 Si at 2.32 to 2.35 Å"}, "sites": [{"relaxed_in": "r2SCAN", "place": "the interior of Si", "sort": "in place of Si", "height_over_the_boundary_A": -16.7, "neighbours": "4 Si at 2.36 Å", "replaces_atom": 43, "counts_as_the_interface": false, "energy_eV": {"r2SCAN": 0.3, "HSE06": 0.37}, "raises_the_upper_ends_levels_against_the_lowers_by_eV": {"r2SCAN": 0.31}}, {"relaxed_in": "r2SCAN", "place": "the seventh atomic layer of Si", "sort": "in place of Si", "height_over_the_boundary_A": -8.6, "neighbours": "4 Si at 2.36 Å", "replaces_atom": 49, "counts_as_the_interface": false, "energy_eV": {"r2SCAN": 0.25}, "raises_the_upper_ends_levels_against_the_lowers_by_eV": {"r2SCAN": 0.23}}, {"relaxed_in": "r2SCAN", "place": "the third atomic layer of Si", "sort": "in place of Si", "height_over_the_boundary_A": -3.2, "neighbours": "4 Si at 2.33 to 2.36 Å", "replaces_atom": 86, "counts_as_the_interface": true, "energy_eV": {"r2SCAN": 0.0, "HSE06": 0.0}, "electron_barrier_shift_eV": {"r2SCAN": -0.26, "HSE06": -0.37}}, {"relaxed_in": "r2SCAN", "place": "the second atomic layer of Si", "sort": "in place of Si", "height_over_the_boundary_A": -1.8, "neighbours": "1 Ni at 2.28 Å and 4 Si at 2.34 to 2.39 Å", "replaces_atom": 87, "counts_as_the_interface": true, "energy_eV": {"r2SCAN": 0.12}, "electron_barrier_shift_eV": {"r2SCAN": -0.24}}, {"relaxed_in": "r2SCAN", "place": "the first atomic layer of Si", "sort": "in place of Si", "height_over_the_boundary_A": -0.6, "neighbours": "2 Ni at 2.32 Å and 4 Si at 2.34 to 2.61 Å", "replaces_atom": 88, "counts_as_the_interface": true, "energy_eV": {"r2SCAN": 0.12, "HSE06": 0.12}, "electron_barrier_shift_eV": {"r2SCAN": -0.2, "HSE06": -0.23}}, {"relaxed_in": "r2SCAN", "place": "the second atomic layer of NiSi₂", "sort": "in place of Si", "height_over_the_boundary_A": 1.7, "neighbours": "4 Ni at 2.24 to 2.38 Å", "replaces_atom": 110, "counts_as_the_interface": true, "energy_eV": {"r2SCAN": 0.25}, "electron_barrier_shift_eV": {"r2SCAN": -0.04}}, {"relaxed_in": "r2SCAN", "place": "the interior of NiSi₂", "sort": "in place of Si", "height_over_the_boundary_A": 9.8, "neighbours": "4 Ni at 2.31 to 2.34 Å", "replaces_atom": 144, "counts_as_the_interface": false, "energy_eV": {"r2SCAN": 0.66, "HSE06": 0.62}}], "change_in_an_electrons_potential_energy": {"about": "In r²SCAN, with the dopant on that lowest site: the median over the other atoms in slices of 4 Å, against the deep atoms of Si.", "height_over_the_boundary_A": [-30, -26, -22, -18, -14, -10, -6, -2, 2, 6, 10, 14, 16], "eV": [0.01, 0.01, 0.0, -0.01, -0.03, -0.08, -0.15, 0.06, 0.18, 0.25, 0.26, 0.27, 0.26]}, "structures": {"about": "Cartesian positions in Å, both relaxed in r²SCAN. The doped one has the lowest site at the interface, and began from PET-MAD's relaxed structure. Atoms count from 1.", "cell": [[7.6993, 0.0, 0.0], [0.0, 7.6993, 0.0], [0.0, 0.0, 61.0305]], "boundary_z": 38.14, "held_atoms": [1, 2, 9, 10, 17, 18, 25, 26, 33, 34, 35, 36, 37, 38, 39, 40, 138, 139, 140, 150, 151, 152, 162, 163, 164, 174, 175, 176], "clean": ["Si 1.605 5.766 7.875", "Si 1.954 7.692 9.158", "Si 3.874 3.843 10.519", "Si 3.837 5.768 11.878", "Si 5.762 1.918 13.238", "Si 5.764 3.843 14.598", "Si 7.689 7.693 15.960", "Si 7.689 1.918 17.321", "Si 1.605 1.918 7.873", "Si 1.954 3.842 9.160", "Si 3.874 7.692 10.517", "Si 3.837 1.917 11.878", "Si 5.762 5.768 13.238", "Si 5.764 7.693 14.599", "Si 7.689 3.843 15.959", "Si 7.689 5.768 17.320", "Si 5.455 5.767 7.873", "Si 5.803 7.692 9.158", "Si 0.024 3.843 10.519", "Si 7.687 5.768 11.878", "Si 1.912 1.918 13.238", "Si 1.915 3.843 14.598", "Si 3.840 7.693 15.960", "Si 3.839 1.918 17.321", "Si 5.455 1.919 7.874", "Si 5.803 3.843 9.160", "Si 0.025 7.692 10.517", "Si 7.687 1.918 11.877", "Si 1.912 5.768 13.238", "Si 1.915 7.693 14.599", "Si 3.840 3.843 15.959", "Si 3.839 5.768 17.320", "H 0.132 5.765 7.675", "H 2.170 5.764 6.501", "H 2.172 1.920 6.500", "H 0.132 1.916 7.671", "H 3.982 5.768 7.669", "H 6.023 5.765 6.500", "H 3.982 1.919 7.673", "H 6.021 1.920 6.501", "Si 1.915 5.768 18.681", "Si 1.914 7.693 20.042", "Si 3.839 3.845 21.403", "Si 3.839 5.769 22.766", "Si 5.764 1.919 24.123", "Si 5.764 3.841 25.486", "Si 7.689 -0.001 26.847", "Si 7.689 1.920 28.216", "Si 1.914 5.770 29.558", "Si 1.915 7.683 30.930", "Si 3.839 3.857 32.290", "Si 1.915 1.919 18.682", "Si 1.914 3.844 20.042", "Si 3.839 7.692 21.403", "Si 3.839 1.919 22.762", "Si 5.764 5.769 24.128", "Si 5.764 7.696 25.486", "Si 7.689 3.841 26.847", "Si 7.689 5.769 28.200", "Si 1.914 1.920 29.580", "Si 1.915 3.857 30.930", "Si 3.839 7.684 32.290", "Si 5.764 5.768 18.681", "Si 5.764 7.692 20.042", "Si 7.689 3.845 21.403", "Si 7.689 5.769 22.766", "Si 1.914 1.919 24.123", "Si 1.914 3.841 25.486", "Si 3.839 -0.001 26.847", "Si 3.839 1.920 28.216", "Si 5.764 5.770 29.558", "Si 5.764 7.683 30.930", "Si 7.689 3.857 32.290", "Si 5.764 1.919 18.682", "Si 5.764 3.844 20.042", "Si 7.689 7.692 21.403", "Si 7.689 1.919 22.762", "Si 1.914 5.769 24.128", "Si 1.914 7.696 25.486", "Si 3.839 3.841 26.847", "Si 3.839 5.769 28.200", "Si 5.764 1.920 29.580", "Si 5.764 3.857 30.930", "Si 7.689 7.684 32.290", "Si 3.840 5.770 33.678", "Si 5.764 1.921 34.971", "Si 5.764 3.827 36.367", "Si 7.689 0.737 37.565", "Si 3.839 1.921 33.624", "Si 5.764 5.771 35.049", "Si 5.764 0.015 36.367", "Si 7.689 3.105 37.565", "Si 7.689 5.770 33.678", "Si 1.915 1.921 34.971", "Si 1.915 3.827 36.367", "Si 3.840 0.737 37.565", "Si 7.689 1.921 33.624", "Si 1.915 5.771 35.049", "Si 1.915 0.015 36.367", "Si 3.840 3.104 37.565", "Ni 1.915 0.035 38.733", "Si 3.840 7.684 39.985", "Si 1.915 1.921 40.026", "Ni 7.689 5.771 41.336", "Si 1.915 5.771 42.599", "Si 7.689 7.688 42.652", "Ni 5.764 3.857 43.964", "Ni 1.915 3.807 38.733", "Si 3.840 3.857 39.985", "Si 1.915 5.770 39.889", "Ni 7.689 1.921 41.373", "Si 1.915 1.921 42.646", "Si 7.689 3.854 42.652", "Ni 5.764 7.684 43.964", "Ni 5.764 0.035 38.733", "Si 7.689 7.684 39.985", "Si 5.764 1.921 40.026", "Ni 3.840 5.771 41.336", "Si 5.764 5.771 42.599", "Si 3.840 7.688 42.652", "Ni 1.915 3.857 43.964", "Ni 5.764 3.807 38.733", "Si 7.689 3.857 39.985", "Si 5.765 5.770 39.889", "Ni 3.840 1.921 41.373", "Si 5.764 1.921 42.646", "Si 3.840 3.854 42.652", "Ni 1.915 7.684 43.964", "Si 7.689 3.852 45.272", "Si 5.765 5.771 45.273", "Ni 3.840 1.921 46.573", "Si 5.765 1.921 47.893", "Si 3.840 3.845 47.899", "Ni 1.915 -0.001 49.179", "Si 3.840 7.697 50.515", "Si 1.915 1.921 50.517", "Ni 7.690 5.771 51.781", "Si 1.915 5.771 53.204", "Si 7.689 7.696 53.204", "Ni 5.765 3.846 54.531", "Si 7.689 7.689 45.272", "Si 5.764 1.921 45.265", "Ni 3.840 5.771 46.588", "Si 5.765 5.771 47.899", "Si 3.840 7.696 47.899", "Ni 1.915 3.843 49.179", "Si 3.840 3.844 50.515", "Si 1.915 5.771 50.514", "Ni 7.690 1.921 51.784", "Si 1.915 1.921 53.204", "Si 7.689 3.846 53.204", "Ni 5.765 7.695 54.531", "Si 3.840 3.852 45.272", "Si 1.915 5.771 45.273", "Ni 7.689 1.921 46.573", "Si 1.915 1.921 47.893", "Si 7.689 3.845 47.899", "Ni 5.765 -0.001 49.179", "Si 7.689 7.697 50.515", "Si 5.765 1.921 50.517", "Ni 3.840 5.771 51.781", "Si 5.765 5.771 53.204", "Si 3.840 7.696 53.204", "Ni 1.915 3.846 54.531", "Si 3.840 7.689 45.272", "Si 1.915 1.921 45.265", "Ni 7.689 5.771 46.588", "Si 1.915 5.771 47.899", "Si 7.689 7.696 47.899", "Ni 5.765 3.843 49.179", "Si 7.689 3.844 50.515", "Si 5.765 5.771 50.514", "Ni 3.840 1.921 51.784", "Si 5.765 1.921 53.204", "Si 3.840 3.846 53.204", "Ni 1.915 7.695 54.531"], "doped": ["Si 1.605 5.766 7.882", "Si 1.954 7.692 9.165", "Si 3.874 3.843 10.527", "Si 3.837 5.768 11.887", "Si 5.762 1.918 13.248", "Si 5.765 3.843 14.609", "Si 7.690 7.693 15.971", "Si 7.690 1.919 17.333", "Si 1.605 1.918 7.880", "Si 1.954 3.842 9.167", "Si 3.874 7.692 10.526", "Si 3.838 1.917 11.887", "Si 5.762 5.768 13.248", "Si 5.765 7.693 14.610", "Si 7.690 3.844 15.971", "Si 7.690 5.769 17.333", "Si 5.455 5.767 7.880", "Si 5.803 7.692 9.165", "Si 0.025 3.843 10.527", "Si 7.687 5.768 11.886", "Si 1.913 1.918 13.248", "Si 1.915 3.843 14.609", "Si 3.840 7.694 15.971", "Si 3.840 1.919 17.333", "Si 5.455 1.919 7.882", "Si 5.803 3.843 9.168", "Si 0.025 7.692 10.525", "Si 7.687 1.918 11.886", "Si 1.913 5.769 13.248", "Si 1.915 7.693 14.610", "Si 3.840 3.844 15.971", "Si 3.840 5.769 17.333", "H 0.132 5.765 7.682", "H 2.170 5.764 6.508", "H 2.172 1.920 6.507", "H 0.132 1.916 7.678", "H 3.982 5.768 7.676", "H 6.023 5.765 6.508", "H 3.982 1.919 7.680", "H 6.021 1.920 6.508", "Si 1.915 5.769 18.695", "Si 1.915 7.694 20.057", "Si 3.841 3.845 21.419", "Si 3.841 5.770 22.780", "Si 5.765 1.920 24.146", "Si 5.765 3.847 25.507", "Si 7.694 -0.003 26.867", "Si 7.693 1.922 28.228", "Si 1.914 5.771 29.608", "Si 1.914 7.706 30.968", "Si 3.858 3.852 32.312", "Si 1.915 1.920 18.695", "Si 1.915 3.844 20.057", "Si 3.841 7.694 21.418", "Si 3.842 1.920 22.780", "Si 5.765 5.770 24.143", "Si 5.765 7.693 25.508", "Si 7.693 3.847 26.865", "Si 7.698 5.771 28.228", "Si 1.916 1.922 29.594", "Si 1.916 3.837 30.968", "Si 3.857 7.688 32.314", "Si 5.765 5.769 18.694", "Si 5.765 7.694 20.055", "Si 7.689 3.845 21.418", "Si 7.689 5.770 22.780", "Si 1.915 1.921 24.139", "Si 1.915 3.845 25.501", "Si 3.837 -0.004 26.866", "Si 3.838 1.921 28.227", "Si 5.765 5.772 29.573", "Si 5.765 7.690 30.936", "Si 7.674 3.851 32.312", "Si 5.765 1.920 18.694", "Si 5.765 3.845 20.056", "Si 7.689 7.694 21.418", "Si 7.688 1.920 22.780", "Si 1.916 5.771 24.141", "Si 1.916 7.697 25.501", "Si 3.836 3.847 26.866", "Si 3.832 5.771 28.229", "Si 5.765 1.922 29.584", "Si 5.766 3.854 30.935", "Si 7.672 7.687 32.315", "Si 3.839 5.769 33.684", "P 5.763 1.918 34.981", "Si 5.762 3.824 36.379", "Si 7.697 0.737 37.554", "Si 3.848 1.921 33.660", "Si 5.764 5.769 35.033", "Si 5.767 0.012 36.380", "Si 7.694 3.100 37.551", "Si 7.691 5.768 33.684", "Si 1.914 1.922 35.022", "Si 1.915 3.842 36.373", "Si 3.834 0.733 37.553", "Si 7.680 1.920 33.661", "Si 1.915 5.770 35.044", "Si 1.916 0.000 36.370", "Si 3.833 3.097 37.554", "Ni 1.916 0.029 38.717", "Si 3.845 7.683 39.973", "Si 1.915 1.914 40.013", "Ni 7.681 5.766 41.308", "Si 1.914 5.768 42.572", "Si 7.689 7.679 42.636", "Ni 5.765 3.853 43.952", "Ni 1.915 3.802 38.719", "Si 3.844 3.848 39.973", "Si 1.914 5.765 39.868", "Ni 7.694 1.916 41.361", "Si 1.914 1.917 42.634", "Si 7.689 3.853 42.635", "Ni 5.765 7.682 43.953", "Ni 5.765 0.049 38.719", "Si 7.685 7.683 39.971", "Si 5.764 1.916 40.026", "Ni 3.846 5.765 41.308", "Si 5.764 5.768 42.582", "Si 3.841 7.678 42.637", "Ni 1.915 3.859 43.949", "Ni 5.765 3.784 38.719", "Si 7.685 3.849 39.973", "Si 5.765 5.766 39.839", "Ni 3.834 1.915 41.361", "Si 5.764 1.917 42.631", "Si 3.841 3.852 42.635", "Ni 1.915 7.676 43.950", "Si 7.690 3.851 45.263", "Si 5.765 5.768 45.263", "Ni 3.838 1.920 46.563", "Si 5.765 1.921 47.885", "Si 3.840 3.843 47.890", "Ni 1.915 -0.002 49.172", "Si 3.840 7.697 50.510", "Si 1.915 1.921 50.512", "Ni 7.689 5.771 51.780", "Si 1.915 5.771 53.204", "Si 7.689 7.696 53.204", "Ni 5.765 3.846 54.531", "Si 7.690 7.687 45.263", "Si 5.765 1.918 45.255", "Ni 3.841 5.769 46.580", "Si 5.765 5.770 47.892", "Si 3.840 7.696 47.889", "Ni 1.915 3.843 49.172", "Si 3.840 3.844 50.510", "Si 1.915 5.770 50.510", "Ni 7.689 1.921 51.784", "Si 1.915 1.921 53.204", "Si 7.689 3.846 53.204", "Ni 5.765 7.695 54.531", "Si 3.839 3.851 45.263", "Si 1.915 5.768 45.265", "Ni 7.692 1.920 46.563", "Si 1.915 1.921 47.887", "Si 7.690 3.843 47.890", "Ni 5.765 -0.001 49.171", "Si 7.690 7.697 50.510", "Si 5.765 1.921 50.513", "Ni 3.840 5.771 51.780", "Si 5.765 5.771 53.204", "Si 3.840 7.696 53.204", "Ni 1.915 3.846 54.531", "Si 3.840 7.687 45.263", "Si 1.915 1.918 45.251", "Ni 7.689 5.769 46.580", "Si 1.915 5.770 47.891", "Si 7.690 7.696 47.889", "Ni 5.765 3.842 49.172", "Si 7.690 3.844 50.510", "Si 5.765 5.770 50.509", "Ni 3.840 1.921 51.784", "Si 5.765 1.921 53.204", "Si 3.840 3.846 53.204", "Ni 1.915 7.695 54.531"]}, "notes_on_the_results": {"warnings": ["In r²SCAN the Fermi level of the doped cell lies at or past a band edge of Si. Carriers then limit the shift, which depends on the method's gap and the slab's thickness.", "In HSE06 the Fermi level of the doped cell lies at or past a band edge of Si. Carriers then limit the shift, which depends on the method's gap and the slab's thickness."]}, "run_times": ["r²SCAN relaxation in our DFT code, 23 runs (176 to 352 atoms): 214 to 620 s each on 16 vCPUs (AMD EPYC).", "search of the dopant's sites with the learned potential PET-MAD (176 atoms): 1,015 s on 16 vCPUs (AMD EPYC).", "r²SCAN single point in our DFT code, 25 runs (176 to 352 atoms): 144 to 1,010 s each on 16 vCPUs (AMD EPYC).", "HSE06 single point in our DFT code, 5 runs (176 atoms): 376 to 759 s each on 60 vCPUs (AMD EPYC, Intel Xeon).", "HSE06 single point in our DFT code, 5 runs (176 atoms): 366 to 501 s each on 32 vCPUs (AMD EPYC).", "r²SCAN band edges of a bulk crystal in our DFT code, 2 runs (2 atoms): 5 s each on 16 vCPUs (AMD EPYC).", "HSE06 band edges of a bulk crystal in our DFT code (2 atoms): 7 s on 16 vCPUs (AMD EPYC)."]}